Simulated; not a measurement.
{"formula": "Ba3CaSb2O9", "space_group": "C2/c", "property": "orbital make-up of the electronic states", "method": {"name": "r²SCAN, with Löwdin's projections of the states", "program": "our DFT code", "known_error": "In our tests on 61 crystals, our DFT code and VASP agreed within 0.05 eV on a centre and 1 point on a share nine times in ten, but another choice of orbitals often changes a share by 10 to 60% of itself, and typically moves a centre by 0.1 eV, or by 0.3 for an early metal's d and 0.7 for a metal's p."}, "notes": ["Our DFT code projects the states on free atoms' orbitals, made orthogonal by Löwdin's method, and our own script averages over energy, so counts and shares are approximate.", "A shell's centre is the mean energy of the middle 80% of its filled states, over all its element's atoms, and its marks are the means around their 10% and 90% points. Its count includes its share of the bonds, so a formally empty shell has one too.", "What a shell has below the lowest energy that is counted, as in the 2s bands of N, O and F, is left out, so its count can be short.", "Energies are from the valence-band top, and states are counted down to −12 eV, or −17 for Ba 5p and Sb 5s. A shell may have gaps between its marks, so its centre is a mean and needn't be a level. Weight in a distant band can pull a mark far out, and the centre too.", "The shares of the highest filled and the lowest empty state are means over any states that are degenerate with them. Those within 0.3 eV can differ, since a flatter band nearby can outweigh that state.", "The empty d shells of Ba and Ca are projected on for the shares, and not for the counts.", "The d shells of Ba and Ca are wide enough to take in part of the neighbours' states, so their weight in the filled states can be too high.", "These states are calculated without spin–orbit coupling, which would split Ba 5p and Sb 5p.", "The remaining notes are on the crystal's structure and ground state.", "The gap in r²SCAN is typically 20 to 30% too narrow, by our tests."], "caution": "Some of these results are doubtful; see the notes after them.", "values": {"filled_shells": {"Ba 5p": {"electrons_per_atom": 5.9, "centre_eV": -10.56, "lower_mark_eV": -10.8, "upper_mark_eV": -10.0}, "Sb 5s": {"electrons_per_atom": 0.7, "centre_eV": -7.09, "lower_mark_eV": -7.4, "upper_mark_eV": -6.6}, "Sb 5p": {"electrons_per_atom": 1.1, "centre_eV": -3.75, "lower_mark_eV": -4.5, "upper_mark_eV": -3.0}, "O 2p": {"electrons_per_atom": 5.2, "centre_eV": -1.56, "lower_mark_eV": -4.4, "upper_mark_eV": -0.3}}, "shares_within_0.3_eV_of_the_valence_band_top_percent": {"O 2p": 96, "Ba 5d": 2, "the rest": 2}, "shares_within_0.3_eV_of_the_conduction_band_bottom_percent": {"O 2p": 25, "Sb 5s": 20, "Ba 5d": 2, "the rest": 53}, "shares_of_the_highest_filled_state_percent": {"O 2p": 97, "Ba 5d": 1, "the rest": 1}, "shares_of_the_lowest_empty_state_percent": {"O 2p": 21, "Sb 5s": 19, "Ba 5d": 2, "the rest": 58}}, "structure": {"cell": {"a": 6.023, "b": 10.402, "c": 14.898, "beta": 92.04}, "sites": [["Ba", "4e", 0, 0.0066, 0.25], ["Ba", "8f", 0.0094, 0.3331, 0.5917], ["Ca", "4a", 0, 0, 0], ["Sb", "8f", 0.0201, 0.3339, 0.1544], ["O", "4e", 0, 0.4803, 0.25], ["O", "8f", 0.0448, 0.1729, 0.0914], ["O", "8f", 0.1939, 0.4111, 0.4285], ["O", "8f", 0.2165, 0.2624, 0.2632], ["O", "8f", 0.2217, 0.0888, 0.8964]], "relaxed_in": "r²SCAN", "starting_structure": "a measured one from the Crystallography Open Database"}, "ground_state": {"method": "r²SCAN", "program": "our DFT code", "energy_above_hull_meV_per_atom": 0, "magnetic_order": "none"}, "notes_on_the_results": {"notes": ["The highest energy at which Ba 5p holds most of the states is −10.20 eV, and the next band begins 2.70 eV above that.", "The rest of the states lies in shells that aren't named, such as most elements' outer s, or in no orbital, as between the atoms. At the conduction-band bottom it is so large that the named shells are a poor description. Most metals' empty p shells aren't projected on, so their neighbours' counts and shares take in part of that weight."]}, "run_times": {"this_property": ["Our DFT code, r²SCAN single point with density of states, 2 runs (30 atoms, 75 k-points, 484-point k-mesh for the density of states): 73 to 77 s each on 16 vCPUs (AMD EPYC).", "Of these, the runs added for the analysis of the shells (methods run: r²SCAN) used 19 vCPU-minutes.", "Of these, the runs added for the analysis of the band edges (methods run: r²SCAN) used 21 vCPU-minutes.", "A calculation may also rest on runs that weren't added for it."]}}